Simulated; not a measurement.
{"formula": "ThNH", "space_group": "F-43m", "property": "Bader charges", "method": {"name": "r²SCAN, with Bader's analysis of the density", "program": "our DFT code", "known_error": "In our tests on over 100 crystals, our DFT code's and VASP's mean charges of an element differed by 0.01 e in the median, and by about 0.3 e at most, in perchlorates, where our DFT code's match a calculation with all the electrons."}, "notes": ["A Bader charge is not an oxidation state: in a salt it's usually smaller, and in an alloy it also counts how the atoms share the space.", "Our own script averages the atoms' charges, and gives any maximum of the density on a bond between two like atoms of a non-metal or metalloid to those atoms.", "The values leave out spin–orbit coupling.", "The remaining notes are on the crystal's structure and ground state.", "The gap in r²SCAN is typically 20 to 30% too narrow, by our tests.", "With spin–orbit coupling a gap in r²SCAN is usually too narrow, so it needn't be nearer the real one than the gap without."], "structure": {"cell": {"a": 5.597}, "sites": [["Th", "4a", 0, 0, 0], ["N", "4c", 0.25, 0.25, 0.25], ["H", "4d", 0.75, 0.75, 0.75]], "relaxed_in": "r²SCAN", "starting_structure": "a calculated one from the Open Quantum Materials Database"}, "values": {"mean_charges_e": {"Th": 2.43, "N": -1.77, "H": -0.65}, "mean_basin_volumes_Å3": {"Th": 19.3, "N": 16.7, "H": 7.8}}, "ground_state": {"method": "r²SCAN", "program": "our DFT code", "energy_above_hull_meV_per_atom": 0, "magnetic_order": "none"}, "run_times": {"this_property": ["Our DFT code, r²SCAN single point with Bader charges (3 atoms, 1,024 k-points): 5 s on 4 vCPUs (Intel Xeon)."]}}